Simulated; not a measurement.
{"formula": "La4Ni2Ag", "space_group": "Cmcm", "property": "orbital make-up of the electronic states", "method": {"name": "r²SCAN, with Löwdin's projections of the states", "program": "our DFT code", "known_error": "In our tests on 61 crystals, our DFT code and VASP agreed within 0.05 eV on a centre and 1 point on a share nine times in ten, but another choice of orbitals often changes a share by 10 to 60% of itself, and typically moves a centre by 0.1 eV, or by 0.3 for an early metal's d and 0.7 for a metal's p."}, "notes": ["Our DFT code projects the states on free atoms' orbitals, made orthogonal by Löwdin's method, and our own script averages over energy, so counts and shares are approximate.", "A shell's centre is the mean energy of the middle 80% of its filled states, over all its element's atoms, and its marks are the means around their 10% and 90% points. Its count includes its share of the bonds, so a formally empty shell has one too.", "Energies are from the Fermi level, and states are counted down to −12 eV, or −17 for La 5d. A shell may have gaps between its marks, so its centre is a mean and needn't be a level. Weight in a distant band can pull a mark far out, and the centre too.", "Densities of states are of both spins, and are converged to about 5%, except beside narrow peaks and in dips. Those at the Fermi level are averaged over about 0.1 eV, so beside a steep edge they take in its tail.", "The rest of the states lies in shells that aren't named, such as most elements' outer s, or in no orbital, as between the atoms. Most metals' empty p shells aren't projected on, so their neighbours' counts and shares take in part of that weight.", "The d shell of La is wide enough to take in part of the neighbours' states, so its weight in the filled states and at the Fermi level can be too high.", "The f shell of La is empty in the free atom, so its count is mixed in from other states, and its weight in the filled states and at the Fermi level depends much on the projection."], "structure": {"cell": {"a": 4.557, "b": 12.648, "c": 13.692}, "sites": [["La", "4a", 0, 0, 0], ["La", "4c", 0, 0.4372, 0.25], ["La", "8f", 0, 0.2687, 0.6099], ["Ni", "8f", 0, 0.3756, 0.0576], ["Ag", "4c", 0, 0.1208, 0.25]], "relaxed_in": "r²SCAN", "starting_structure": "a calculated one from the Alexandria database"}, "values": {"filled_shells": {"La 5d": {"electrons_per_atom": 2.3, "centre_eV": -1.74, "lower_mark_eV": -3.3, "upper_mark_eV": -0.3}, "La 4f": {"electrons_per_atom": 0.2, "centre_eV": -1.66, "lower_mark_eV": -3.1, "upper_mark_eV": -0.2}, "Ni 3d": {"electrons_per_atom": 8.8, "centre_eV": -2.36, "lower_mark_eV": -2.8, "upper_mark_eV": -1.9}, "Ag 4d": {"electrons_per_atom": 9.8, "centre_eV": -5.21, "lower_mark_eV": -5.3, "upper_mark_eV": -5.1}}, "states_at_the_fermi_level_per_eV_per_atom": 0.8, "mean_states_per_eV_per_atom_in_ranges_from_the_fermi_level": {"−1.5 to 0 eV": 0.63, "−0.3 to 0 eV": 0.76, "0 to 0.3 eV": 1.22, "0 to 1.5 eV": 1.3}, "shares_at_the_fermi_level_percent": {"La 5d": 68, "La 4f": 7, "Ni 3d": 6, "Ag 4d": 1, "the rest": 18}, "states_at_the_fermi_level_per_eV_per_atom_of_its_element": {"La 5d": 0.95, "La 4f": 0.095, "Ni 3d": 0.17, "Ag 4d": 0.034}}, "ground_state": {"method": "r²SCAN", "program": "our DFT code", "energy_above_hull_meV_per_atom": 70, "magnetic_order": "none"}, "notes_on_the_results": {"notes": ["Within 1.5 eV of the Fermi level the density of states, per eV and atom and averaged over about 0.1 eV, is highest (1.79) at +0.45 eV. It stays above half of that from +0.03 to +1.28 eV. Within 1.5 eV of the Fermi level it is lowest (0.36) at −1.00 eV."]}, "run_times": {"this_property": ["Our DFT code, r²SCAN single point with density of states (14 atoms, 192 k-points, 1,125-point k-mesh for the density of states): 1.9 min on 16 vCPUs (Intel Xeon)."]}}